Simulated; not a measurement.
{"formula": "SnS2", "space_group": "P-3m1", "property": "an insulator's band gap by Slater's half-occupation idea, a semilocal stand-in for GW", "method": {"name": "the DFT-1/2 method, starting from the crystal as relaxed in r²SCAN+rVV10", "program": "VASP 6.6.1; Quantum ESPRESSO 7.5 for the free atoms' tabulated potentials", "run_in": "PBEsol-1/2", "in_general": "Ferreira, Marques and Teles's method (2008) adds to PBEsol the change in an atom's potential on losing half an electron, cut off to give the widest gap. It is self-consistent, without spin–orbit coupling. Against Tran and Blaha's measured gaps (2017), ours average 0.3 eV too wide for 32 semiconductors (at worst 1.0), and too narrow for five wide-gap oxides (0.5), seven wide-gap halides (1.0), and copper(I) oxide and halides (0.9). Quantum ESPRESSO's atomic code gives that change in the potential, and VASP the levels. Our own scripts trim the change, add it to the PAW data, choose the shells and radii, and find the band edges.", "caveats": ["Its base functional and its rule for d shells were kept here partly because the alternatives overshot measured gaps further, and this crystal may have been among those compared."]}, "values": {"band_gap_in_PBEsol-1/2_in_eV": 2.35, "excess_of_the_least_direct_gap_over_the_band_gap_in_PBEsol-1/2_in_eV": 0.4}, "structure": {"cell": {"a": 3.661, "c": 5.965}, "sites": [["Sn", "1a", 0, 0, 0], ["S", "2d", "1/3", "2/3", 0.2455]], "relaxed_in": "r²SCAN+rVV10", "starting_structure": "a measured one from the Crystallography Open Database"}, "notes_on_the_results": {"notes": ["Band gap in PBEsol-1/2, by VASP, on the structure that r²SCAN+rVV10 gave: 2.35 eV, indirect, from a point near k = (0.09, 0.09, 0) to a point near k = (0, 0.47, 0.33). The least direct gap is 2.75 eV, at a point near k = (0, 0.45, 0.24). Here k is in the reciprocal axes of the conventional cell.", "In plain PBEsol, the valence top's projection on the atoms' orbitals is 89% S p. Half an electron was taken from S 3p.", "The radius was scanned on a coarser k-mesh, where plain PBEsol gives a gap of 1.34 eV. With S 3p's potential cut off at 1.57, 1.83 and 2.14 Å, the gap is 2.24, 2.35 and 2.18 eV, so 1.81 Å was taken, at the peak of a curve through those.", "With the correction, the projection is 92% S p at the valence top, and 52% Sn s and 39% S p at the conduction bottom.", "Band gap in r²SCAN+rVV10 itself, by our DFT code in the ground state: 1.73 eV, indirect, from a point near k = (0.09, 0.09, 0) to a point near k = (0, 0.47, 0.31)."]}, "run_times": {"this_calculation": ["VASP, PBEsol-1/2 ground state and band-edge search, with the coarser runs that choose the correction (3 atoms, 196 k-points): 40 s on 16 vCPUs (AMD EPYC)."]}}